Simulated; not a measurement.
{"formula": "CuMg2Ta2O8", "space_group": "C2/c", "property": "magnetic ordering temperature, exchange couplings and magnons", "method": {"name": "r²SCAN+U (U = 3 eV on Cu) fit to collinear orders' energies, with a classical Monte Carlo", "program": "The DFT code and UppASD 6.0.2", "known_error": "Our tests had too few crystals with such spins to give its error."}, "notes": ["These values belong to the calculated collinear order, which may well not be the real one, and another order would have others.", "The couplings are from the energies of collinear orders, with the relaxed crystal held. 13 runs were made, in cells of up to 52 atoms. The k-meshes have 16 to 36 points.", "Without a U, this fit gave KCuF₃ five times its measured temperature, so with spins on Cu its temperatures may be far too high.", "The Curie–Weiss temperature is much rougher than an ordering temperature, and can have the wrong sign where couplings compete.", "A coupling's neighbours are the number of such pairs that an atom of its first site has, on average.", "With the same couplings, quantum spins S would have mean-field and Curie–Weiss temperatures (S + 1)/S times as large as these classical ones.", "With a U the couplings and magnons may still be too strong. Classical spins order too low, which can hide that in the temperature.", "The values leave out spin–orbit coupling.", "The remaining notes are on the crystal's structure and ground state.", "In our tests on ten oxides and oxychlorides of divalent Cu, the gap in r²SCAN with a U missed measured ones by 0.4 eV on average, and was from 1.0 too narrow to 0.4 too wide.", "r²SCAN+U can choose the wrong magnetic order, or give one to a crystal that really has none."], "caution": "Some of these results are doubtful; see the notes after them.", "structure": {"cell": {"a": 18.905, "b": 5.979, "c": 5.107, "beta": 91.6}, "sites": [["Cu", "4e", 0, 0.1471, 0.25], ["Mg", "8f", 0.2282, 0.1415, 0.2454], ["Ta", "8f", 0.1156, 0.336, 0.7336], ["O", "8f", 0.0576, 0.1318, 0.5645], ["O", "8f", 0.0718, 0.3893, 0.0667], ["O", "8f", 0.1869, 0.3979, 0.4495], ["O", "8f", 0.1907, 0.1454, 0.8762]], "relaxed_in": "r²SCAN+U (U = 3 eV on Cu)", "starting_structure": "a calculated one from the Materials Project"}, "values": {"curie_temperature_K": null, "mean_field_temperature_K": null, "curie_weiss_temperature_K": 13, "model_keeps_the_order": null, "magnon_bandwidth_meV": null, "mean_spins_with_what_they_induce_μB": {"Cu": 1.0}, "chief_couplings": [{"pair": "Cu–Cu", "distance_Å": 3.1, "neighbours": 2, "J_meV": 1.68}, {"pair": "Cu–Cu", "distance_Å": 4.93, "neighbours": 2, "J_meV": 0.03}, {"pair": "Cu–Cu", "distance_Å": 5.11, "neighbours": 2, "J_meV": -0.02}, {"pair": "Cu–Cu", "distance_Å": 9.8, "neighbours": 2, "J_meV": -0.01}]}, "ground_state": {"method": "r²SCAN+U", "program": "dft", "energy_above_hull_meV_per_atom": 55, "magnetic_order": "ferromagnetic", "kind_of_order_is_decided_in_this_method": false}, "notes_on_the_results": {"notes": ["They are fitted to E = −Σ J e·e over pairs of unit vectors, so a positive J favours parallel spins. There are 5 couplings, out to 9.8 Å, which take in those of longer bonds. Of the couplings, 1 is too small to tell from none, and taken as none. The fit misses the energies by 0.01 meV per spin, where those energies span 3.4 meV per spin.", "All of one atom's couplings add up to: Cu +3.36 meV.", "Cooled in UppASD, the model ends in another collinear order, 0.02 meV per spin below this order. That gain is 1.0% of the cooled state's energy. In that state the Cu–Cu pairs at 9.80 Å that are parallel in this order have a mean cosine of −1.00. The gain is under twice what the fit misses its own energies by, so it doesn't show which state is really lower.", "In a classical Monte Carlo (UppASD) the cooled state orders at 2.5 K, against 13 K in mean field. Since that state isn't the collinear order that was calculated, neither of its temperatures is given as a value. In one direction its order has next to no stiffness, since its layers or chains are hardly coupled or since couplings cancel, and a lone layer or chain of such spins never quite orders. So the Monte Carlo's figure is only an estimate: the temperature at which the order spreads across the finite sample that was simulated, or across one of its layers. Whether and where the real crystal orders would depend on its anisotropy and on quantum fluctuations, which are left out.", "The remaining notes are on the crystal's structure and ground state.", "The magnetic order is undecided, since the lowest states are too close to rank with confidence."]}, "run_times": {"this_property": ["r²SCAN+U single point, 13 runs (spin-polarised): from 9 s (26 atoms, 36 k-points) to 33 s (52 atoms, 24 k-points) on 16 vCPUs (AMD EPYC), summing to 4.4 min.", "UppASD, classical Heisenberg Monte Carlo temperature scan with the model's ground state (2 spins and 8 couplings per cell, supercells of some thousands of spins): 41 s on 16 vCPUs (AMD EPYC).", "Together these used 82 vCPU-minutes."]}}